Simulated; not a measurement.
{"formula": "EuSnTeO6", "space_group": "P312", "property": "magnetic ground state among collinear orders", "method": {"name": "r²SCAN", "program": "dft", "known_error": "On compounds whose moments are Eu's in our tests, it told rightly whether a magnet has a net moment or is an antiferromagnet in 40 of 65, gave a net moment to 25 of the 51 antiferromagnets, and gave moments to all 6 that have no magnetic order. Its competing phases and elements may have used any of our builds. Put on one zero, their energies agreed within 0.13 meV per atom in nine of ten, but about one magnetic run in fifty ended in another state."}, "notes": ["The moments are spins alone, and a site's is that within a sphere whose radius is about 0.4 of its atom's shortest bond.", "The values with spin–orbit coupling rest on a further run, with no atom moved and the spins started along c. All the others leave it out.", "r²SCAN can make the volume of a compound of divalent Eu 5% too small.", "r²SCAN can choose the wrong magnetic order in a metal."], "caution": "Some of these results are doubtful; see the notes after them.", "structure": {"cell": {"a": 5.349, "c": 5.229}, "sites": [["Eu", "1a", 0, 0, 0], ["Sn", "1d", "1/3", "2/3", 0.5], ["Te", "1f", "2/3", "1/3", 0.5], ["O", "6l", 0.3803, 0.0163, 0.7109]], "relaxed_in": "r²SCAN", "starting_structure": "a calculated one from the Alexandria database"}, "values": {"magnetic_order": "antiferromagnetic", "kind_of_order_is_decided_in_this_method": false, "net_moment_μB_per_formula_unit": 0.0, "site_moments_μB": {"Eu": [6.59, -6.59]}, "with_spin_orbit": {"sizes_of_spin_moments_μB": {"Eu": 6.56}}, "without_it_on_the_same_k_points": {"sizes_of_spin_moments_μB": {"Eu": 6.59}}, "list_of_orders": [{"order": "spins opposed in half of the Eu–Eu pairs at 5.23 Å and 2/3 at 5.35 Å", "energy_meV_per_magnetic_atom": -1.9}, {"order": "the ground state's order (spins opposed in none of the Eu–Eu pairs at 5.23 Å and 2/3 at 5.35 Å)", "energy_meV_per_magnetic_atom": -1.8}, {"order": "spins opposed in all of the Eu–Eu pairs at 5.23 Å and 2/3 at 5.35 Å", "energy_meV_per_magnetic_atom": -0.7}, {"order": "parallel spins", "energy_meV_per_magnetic_atom": 0}]}, "ground_state": {"method": "r²SCAN", "program": "dft", "energy_above_hull_meV_per_atom": 55}, "notes_on_the_results": {"notes": ["By their coarse meshes of k-points, the list's energies can be several meV off.", "The magnetic order is undecided, since the lowest states are too close to rank with confidence. One of them has a net moment of 6.8 μB per formula unit, and the values are for another. Spins are parallel out to 5.23 Å, and opposed in 2/3 of the Eu–Eu pairs at 5.35 Å and in 2/3 at 7.48 Å. The spins form alternating (100) layers, 4.6 Å apart.", "This is the lowest state found from seven collinear starts. The list's distances and energies, per Eu, are from rougher runs with fewer k-points, on the structure relaxed from parallel spins. With the full k-points, and relaxed only where that promised a gain, this state lies 2.6 meV per Eu below parallel spins. Relaxing this order promised next to no gain, so its structure is the one to which the parallel start relaxed. The order that is lowest in the list ends 0.8 meV per Eu above this one. The list leaves out further states, from +1.1 up.", "r²SCAN puts europium's filled 4f states too high, which often closes a gap. In that functional the crystal's electrons nearly fill whole bands, so the real one may well be a semiconductor.", "Spin–orbit coupling takes the ground state's density of states at the Fermi level from 0.34 to 0.72 per eV per atom. So large a change may come from a sharp peak, and is then unreliable."]}}